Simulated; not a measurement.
{"formula": "CrMn2Pt", "space_group": "P4/mmm", "property": "electric field gradients and quadrupole couplings", "method": {"name": "r²SCAN", "program": "dft", "known_error": "These runs use the DFT code's usual PAW data, as the ground state did."}, "notes": ["The gradients are for atoms at rest. Vzz is the tensor's principal value of largest size. A coupling is the size of eQVzz/h, for the isotope's tabulated quadrupole moment Q (Stone, IAEA, INDC(NDS)-0833, 2021).", "Spin–orbit coupling is left out, which can move the gradients at and beside Pt. In our tests it moved some heavy elements' by next to nothing, and Bi's in Bi₂Se₃ by over half.", "We haven't compared a gradient at Pt with measurement, so the known error doesn't cover it.", "The gradients are those of the magnetic state, whose order, uneven filling of the orbitals or slight distortion can give a site a gradient or an asymmetry that the structure's symmetry forbids. Where it makes a site's atoms differ, the largest is given. An NQR line leaves out the hyperfine field of that order, which would split it.", "The remaining notes are on the crystal's structure and ground state.", "r²SCAN can give a metal moments that are too large, or that the real one lacks, and can choose the wrong order.", "r²SCAN's large moments on Mn made several metals' volumes over 5% too large in our tests."], "caution": "Some of these results are doubtful; see the notes after them.", "values": {"sites": {"Cr": {"Vzz_1e21_V_per_m2": 0.61, "asymmetry": 0.0, "isotope": "53Cr", "quadrupole_coupling_size_MHz": 2.22, "highest_NQR_line_MHz": 1.11}, "Mn": {"Vzz_1e21_V_per_m2": 2.48, "asymmetry": 0.12, "isotope": "55Mn", "quadrupole_coupling_size_MHz": 19.8, "highest_NQR_line_MHz": 5.93}, "Pt": {"Vzz_1e21_V_per_m2": -1.66, "asymmetry": 0.0, "Vzz_axis": "along c"}}}, "structure": {"cell": {"a": 3.944, "c": 3.697}, "sites": [["Cr", "1a", 0, 0, 0], ["Mn", "2e", 0, 0.5, 0.5], ["Pt", "1c", 0.5, 0.5, 0]], "relaxed_in": "r²SCAN", "starting_structure": "a calculated one from the Alexandria database"}, "ground_state": {"method": "r²SCAN", "program": "dft", "energy_above_hull_meV_per_atom": 0, "magnetic_order": "ferrimagnetic"}, "notes_on_the_results": {"notes": ["By Löwdin's projections in the DFT code, Pt's d orbitals hold 9.08 electrons, and dxy + dx²−y² − (dxz + dyz)/2 − dz² is −0.04, with z along the axis of Vzz. These counts move charge from anions to cations, so they compare only between sites with like neighbours, and to about 0.03 electron. A positive imbalance makes Vzz more positive, but uneven p orbitals, which aren't counted, often outweigh it.", "The gradient at Pt is what is left of large parts that cancel.", "At Cr and Mn, a coarser mesh of k-points may change the gradient by up to a quarter, or by 0.04 × 10²¹ V/m² where it is small."]}, "run_times": {"this_property": ["r²SCAN single point with electric field gradients (4 atoms, 16,464 k-points, spin-polarised): 71 s on 16 vCPUs (Intel Xeon).", "r²SCAN single point with electric field gradients on a coarser k-mesh as a check (4 atoms, 6,750 k-points, spin-polarised): 2.1 min on 4 vCPUs (Intel Xeon).", "r²SCAN single point (4 atoms, 3,456 k-points, spin-polarised): 82 s on 4 vCPUs (AMD EPYC).", "Together these used 33 vCPU-minutes."]}}